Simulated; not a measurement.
{"material": "amorphous SiO₂/largely crystalline HfO₂ with an oxide layer of 50% Ba and 50% Y", "family": "dipole layers between amorphous silica and largely crystalline hafnia", "design": {"dopant": "Y", "codopant": "Ba", "share": 50}, "added_cations_1e14_per_cm2": {"Ba": 3.63, "Y": 3.63}, "method": "Learned potentials made this structure. NEP89 quenched the two films, and PET-MAD relaxed them, and then, with every mass set to 25 u, melted the middle of the stack at 5000 K, held it at 3200 K for 4.5 ps, cooled it to 1400 K in 9 ps and then to 100 K, and relaxed it. r²SCAN at 500 eV (PAW, Γ point, dipole correction) then relaxed it for up to 12 steps, towards 0.12 eV/Å. Atoms tagged 0 stayed where the potentials put them, and those tagged 2 moved as one body. The undoped stacks' and crystalline oxides' values were calculated beforehand in the DFT code, with the same PAW files. A threshold shift is the vacuum step of a blank, which is the same stack with a layer of HfO₂, less this stack's.", "check_against_measurements": "This method missed its check: for six elements, differences between mean shifts were 0.32 V off, where 0.25 was allowed and predicting no change gives 0.44. That supports a large change's direction, and not its size. The other quantities are unchecked. No measured shift was compared for Ba. Measured with Y alone, in other stacks: −0.14 V for 0.1 nm of its oxide, and −0.22 V for 0.7 nm (Zheng et al., IEEE Transactions on Electron Devices, 2022).", "limits": "There is no silicon channel, gate metal or fixed charge, and the layer was put at the interface by hand. The potentials have no explicit long-range electrostatics. PET-MAD's energies favour large dipoles more than r²SCAN's do, so it probably exaggerates differences between layers. The slab's free faces can set its gap. The melt's height is fixed by an assumed volume for each oxide, which the added thickness mostly repeats.", "note": "This is one small glass. Its step scatters from glass to glass by 0.6 to 1.2 V, depending on the layer, so only the mean of many is a prediction. A state's shares are as the DFT code divides it among the atoms, and another division would give other shares.", "zero_of_the_shifts": "The blank only adds HfO₂ to HfO₂, which should shift nothing, yet its vacuum step lies 0.26 ± 0.05 V from that of the stack with no layer, for an unknown cause. So the zero of these shifts is unsure by about that much, and those from the blank were mostly more negative than the measured ones.", "threshold_shift_of_all_cells_V": {"mean": -1.091, "standard_error": 0.063, "cells": 128, "mean_from_the_stack_with_no_layer": -0.827}, "r2SCAN": {"vacuum_step_hafnia_less_silica_eV": -0.885, "slab_gap_eV": 4.217, "highest_filled_state_shares": {"O": 0.95, "Si": 0.01, "Hf": 0.01, "Ba": 0.02, "Y": 0.0}, "lowest_empty_state_shares": {"O": 0.4, "Si": 0.0, "Hf": 0.6, "Ba": 0.0, "Y": 0.0}, "threshold_shift_V": -1.021, "largest_force_left_eV_per_angstrom": 0.045, "dopants": {"Ba": {"effective_coordination_number": 5.4, "oxygen_bond_angstrom": 2.746, "share_of_its_oxygens_on_Si": 0.5, "share_of_its_oxygens_on_Hf": 0.55}, "Y": {"effective_coordination_number": 5.38, "oxygen_bond_angstrom": 2.263, "share_of_its_oxygens_on_Si": 0.64, "share_of_its_oxygens_on_Hf": 0.36}}, "Si_O_Si_bridges": 41, "oxygens_on_one_Si": 14, "O_O_bonds": 0}, "structure_from_the_learned_potentials": {"cell_angstrom": [10.5, 10.5, 30.0], "elements": "O O O O O Si O Si O O O O Si O Si O Si O Si O O O O Si O Si Si Si O Si O O O Si O Si Si O Si Si O O Si O O Si O Si O O O O O O O Si Si O O O O Si O O O O O O Si O O Si O Hf O O O O Hf Hf O O Hf O O Hf O O Hf O Hf O O O O O Hf O Hf O O O O O O O Hf O O O Hf Hf Hf O O Hf O Hf Hf O O O Hf Hf Hf O O O O O O Hf Hf Hf O O Hf O O O O O O Hf O Ba Y Ba O Y O O Ba O Y O O O O Y O Ba", "tags": "000101110101011001100000000101101110000000101101110011000101111110111101122221211211221121212222121122221221211221121212221111222112111211111212111111111111111111", "positions_angstrom": [[1.98, 3.914, 8.202], [7.871, 2.614, 8.32], [5.545, 5.747, 6.824], [5.239, 8.446, 10.782], [4.013, 0.08, 6.244], [1.094, 1.708, 12.322], [3.489, 4.111, 10.905], [2.131, 4.631, 11.597], [9.98, 6.447, 5.442], [2.245, 5.873, 12.568], [4.756, 4.007, 8.592], [9.254, 9.597, 11.819], [0.583, 4.335, 8.932], [7.356, 9.604, 9.891], [5.71, 1.494, 11.947], [0.914, 9.46, 9.181], [7.845, 2.907, 6.705], [1.415, 3.355, 12.389], [2.053, 0.007, 9.809], [8.814, 4.104, 6.184], [8.344, 1.584, 5.869], [6.611, 7.559, 8.501], [1.002, 4.284, 5.788], [5.262, 9.753, 6.86], [1.362, 9.98, 6.668], [8.335, 0.04, 6.392], [10.143, 5.045, 6.282], [8.711, 3.146, 16.083], [5.351, 8.254, 6.236], [7.452, 4.946, 11.248], [9.998, 1.719, 12.641], [2.798, 0.661, 8.495], [8.408, 6.152, 11.043], [8.188, 10.45, 11.009], [1.661, 0.859, 13.566], [9.176, 7.733, 6.08], [5.084, 4.227, 7.022], [10.095, 8.07, 7.377], [2.203, 3.553, 6.614], [0.196, 9.522, 7.733], [6.27, 3.27, 6.454], [4.989, 9.603, 8.447], [6.347, 3.699, 14.003], [9.394, 0.018, 7.647], [8.948, 1.07, 10.144], [4.908, 3.863, 10.176], [2.123, 1.965, 6.309], [4.154, 9.303, 11.66], [8.355, 4.56, 16.828], [5.98, 4.998, 10.596], [6.756, 10.362, 6.731], [8.835, 9.25, 5.463], [7.223, 4.548, 12.851], [7.718, 3.062, 14.724], [10.26, 2.956, 9.104], [2.582, 0.539, 6.896], [6.294, 7.138, 6.954], [2.852, 9.424, 10.683], [7.734, 7.048, 6.273], [4.595, 0.346, 11.928], [8.292, 3.557, 10.805], [9.837, 7.269, 14.589], [9.989, 7.161, 16.251], [3.829, 8.58, 13.017], [1.507, 1.155, 10.822], [10.331, 5.324, 7.885], [5.49, 2.409, 10.612], [1.021, 4.993, 10.364], [8.796, 2.55, 9.627], [7.148, 0.751, 11.989], [3.7, 4.014, 6.206], [6.049, 8.786, 9.429], [1.822, 7.293, 20.88], [1.838, 7.304, 23.03], [5.335, 0.621, 24.558], [0.087, 0.934, 22.732], [5.334, 3.428, 24.496], [5.199, 4.669, 19.951], [8.838, 2.054, 23.025], [5.389, 1.0, 18.925], [0.108, 7.35, 18.677], [1.835, 0.621, 24.553], [3.711, 3.474, 20.414], [0.655, 8.06, 13.887], [5.339, 8.681, 24.504], [5.338, 7.305, 23.034], [4.72, 7.832, 15.87], [3.96, 10.407, 19.861], [3.588, 9.97, 24.129], [7.052, 10.23, 19.415], [0.089, 9.972, 24.128], [7.648, 7.478, 18.167], [3.587, 0.935, 22.738], [8.838, 5.869, 24.555], [5.333, 5.867, 24.558], [7.091, 8.713, 22.553], [1.992, 0.756, 19.38], [0.087, 6.187, 22.736], [6.952, 3.704, 20.383], [1.735, 9.813, 20.694], [1.836, 5.868, 24.551], [3.587, 6.188, 22.735], [1.834, 3.428, 24.49], [7.087, 6.189, 22.742], [10.283, 9.917, 18.968], [3.581, 3.458, 22.54], [0.085, 4.717, 24.12], [9.792, 5.843, 13.854], [0.087, 8.708, 22.55], [8.784, 7.827, 20.815], [0.298, 3.451, 20.343], [3.583, 4.718, 24.122], [5.336, 2.054, 23.029], [0.434, 2.077, 18.879], [1.888, 2.203, 20.938], [7.089, 9.971, 24.134], [5.32, 2.201, 20.925], [1.836, 2.053, 23.022], [6.923, 8.274, 19.892], [1.84, 8.679, 24.499], [8.836, 3.43, 24.494], [0.082, 3.459, 22.537], [1.784, 6.031, 18.93], [3.841, 8.972, 17.2], [0.16, 8.531, 20.416], [8.9, 2.553, 20.733], [7.085, 3.462, 22.543], [7.087, 0.939, 22.744], [8.839, 8.68, 24.507], [10.17, 3.221, 15.346], [5.127, 8.333, 18.698], [7.085, 4.719, 24.127], [9.024, 5.981, 18.078], [3.597, 8.518, 20.376], [2.059, 4.67, 20.407], [8.842, 0.622, 24.555], [0.582, 8.906, 17.142], [2.122, 10.456, 17.53], [5.328, 7.563, 20.977], [5.036, 0.18, 17.147], [6.832, 2.443, 18.844], [3.596, 8.712, 22.548], [2.161, 8.356, 16.069], [8.838, 7.307, 23.035], [8.649, 8.338, 14.301], [1.969, 2.246, 16.05], [10.152, 10.116, 13.818], [7.171, 9.197, 16.131], [5.589, 2.458, 13.244], [2.87, 7.304, 14.297], [0.061, 4.826, 18.86], [8.531, 1.79, 16.892], [10.484, 7.416, 11.222], [10.072, 10.077, 16.002], [9.486, 3.809, 13.319], [2.824, 5.189, 17.582], [2.654, 7.949, 18.625], [3.57, 2.216, 18.812], [7.982, 5.172, 19.602], [8.827, 1.168, 18.88], [5.391, 4.491, 14.952], [5.361, 5.549, 17.283]]}, "structure_after_r2SCAN": {"cell_angstrom": [10.5, 10.5, 30.0], "elements": "O O O O O Si O Si O O O O Si O Si O Si O Si O O O O Si O Si Si Si O Si O O O Si O Si Si O Si Si O O Si O O Si O Si O O O O O O O Si Si O O O O Si O O O O O O Si O O Si O Hf O O O O Hf Hf O O Hf O O Hf O O Hf O Hf O O O O O Hf O Hf O O O O O O O Hf O O O Hf Hf Hf O O Hf O Hf Hf O O O Hf Hf Hf O O O O O O Hf Hf Hf O O Hf O O O O O O Hf O Ba Y Ba O Y O O Ba O Y O O O O Y O Ba", "tags": "000101110101011001100000000101101110000000101101110011000101111110111101122221211211221121212222121122221221211221121212221111222112111211111212111111111111111111", "positions_angstrom": [[1.98, 3.914, 8.202], [7.871, 2.614, 8.32], [5.545, 5.747, 6.824], [5.286, 8.416, 10.781], [4.013, 0.08, 6.244], [1.095, 1.557, 12.34], [3.423, 3.815, 10.838], [2.134, 4.445, 11.567], [9.98, 6.447, 5.442], [2.396, 5.665, 12.519], [4.756, 4.007, 8.592], [9.266, 9.537, 11.752], [0.583, 4.335, 8.932], [7.37, 9.616, 9.831], [5.714, 1.411, 11.849], [0.914, 9.46, 9.181], [7.845, 2.907, 6.705], [1.37, 3.215, 12.377], [2.081, -0.038, 9.8], [8.814, 4.104, 6.184], [8.344, 1.584, 5.869], [6.611, 7.559, 8.501], [1.002, 4.284, 5.788], [5.262, 9.753, 6.86], [1.362, 9.98, 6.668], [8.335, 0.04, 6.392], [10.143, 5.045, 6.282], [8.676, 2.903, 15.923], [5.351, 8.254, 6.236], [7.402, 4.908, 11.237], [9.995, 1.548, 12.623], [2.798, 0.661, 8.495], [8.251, 6.149, 10.855], [8.21, 10.421, 10.969], [1.644, 0.683, 13.566], [9.176, 7.733, 6.08], [5.084, 4.227, 7.022], [10.095, 8.07, 7.377], [2.203, 3.553, 6.614], [0.196, 9.522, 7.733], [6.27, 3.27, 6.454], [4.989, 9.603, 8.447], [6.366, 3.62, 13.904], [9.394, 0.018, 7.647], [8.962, 1.059, 10.126], [4.877, 3.704, 10.152], [2.123, 1.965, 6.309], [4.162, 9.237, 11.641], [8.21, 4.248, 16.719], [5.881, 4.831, 10.712], [6.756, 10.362, 6.731], [8.835, 9.25, 5.463], [7.276, 4.558, 12.858], [7.693, 2.857, 14.567], [10.26, 2.956, 9.104], [2.582, 0.539, 6.896], [6.294, 7.138, 6.954], [2.897, 9.353, 10.619], [7.734, 7.048, 6.273], [4.592, 0.277, 11.933], [8.289, 3.521, 10.821], [9.896, 7.036, 14.352], [9.911, 6.816, 15.994], [3.824, 8.494, 12.98], [1.539, 1.078, 10.833], [10.331, 5.324, 7.885], [5.503, 2.231, 10.451], [1.016, 4.928, 10.385], [8.798, 2.538, 9.621], [7.153, 0.681, 11.961], [3.7, 4.014, 6.206], [6.059, 8.785, 9.419], [1.814, 6.629, 20.691], [1.85, 6.614, 22.846], [5.348, -0.069, 24.374], [0.1, 0.245, 22.547], [5.346, 2.738, 24.312], [5.189, 3.995, 19.795], [8.851, 1.364, 22.841], [5.426, 0.369, 18.757], [0.205, 6.778, 18.457], [1.848, -0.068, 24.369], [3.71, 2.803, 20.245], [0.712, 7.932, 13.798], [5.351, 7.992, 24.32], [5.351, 6.616, 22.85], [4.705, 7.396, 15.697], [3.945, 9.73, 19.606], [3.601, 9.28, 23.945], [7.125, 9.7, 19.289], [0.101, 9.282, 23.943], [7.704, 6.998, 18.056], [3.599, 0.246, 22.554], [8.85, 5.179, 24.371], [5.345, 5.178, 24.374], [7.104, 8.024, 22.369], [1.998, 0.103, 19.222], [0.099, 5.498, 22.552], [6.952, 3.033, 20.202], [1.793, 9.125, 20.524], [1.848, 5.178, 24.367], [3.599, 5.499, 22.551], [1.846, 2.739, 24.306], [7.099, 5.499, 22.558], [10.325, 9.341, 18.848], [3.593, 2.768, 22.356], [0.097, 4.028, 23.936], [9.951, 5.683, 13.488], [0.099, 8.019, 22.366], [8.825, 7.136, 20.621], [0.298, 2.798, 20.167], [3.596, 4.028, 23.938], [5.348, 1.364, 22.845], [0.489, 1.501, 18.648], [1.875, 1.527, 20.768], [7.101, 9.282, 23.95], [5.332, 1.523, 20.738], [1.848, 1.363, 22.838], [6.944, 7.75, 19.77], [1.853, 7.99, 24.315], [8.848, 2.74, 24.31], [0.094, 2.77, 22.353], [1.793, 5.356, 18.751], [3.84, 8.436, 17.105], [0.184, 7.895, 20.246], [8.911, 1.898, 20.499], [7.098, 2.773, 22.359], [7.1, 0.249, 22.56], [8.851, 7.991, 24.323], [10.136, 3.13, 15.24], [5.268, 7.833, 18.521], [7.098, 4.029, 23.942], [8.98, 5.468, 18.074], [3.622, 7.855, 20.219], [2.069, 3.999, 20.226], [8.854, -0.068, 24.371], [0.503, 8.394, 16.965], [2.13, 9.807, 17.39], [5.352, 6.913, 20.792], [5.081, -0.387, 16.974], [6.834, 1.836, 18.624], [3.608, 8.022, 22.364], [2.138, 7.699, 16.067], [8.851, 6.618, 22.851], [8.692, 8.062, 14.004], [1.903, 2.12, 16.191], [10.129, 9.942, 13.798], [7.112, 8.535, 15.886], [5.577, 2.474, 13.053], [2.933, 7.049, 14.151], [0.006, 4.242, 18.771], [8.6, 1.513, 16.668], [10.372, 7.323, 11.134], [9.95, 9.687, 15.986], [9.486, 3.631, 13.198], [2.723, 4.366, 17.405], [2.948, 7.05, 18.477], [3.559, 1.564, 18.648], [7.92, 4.585, 19.5], [8.865, 0.596, 18.545], [5.417, 4.373, 14.885], [5.306, 5.132, 17.265]]}, "run_times": ["melt and quench of 2 cells with the learned potential PET-MAD, 64 runs (162 atoms): 2,029 to 4,530 s each on 4 vCPUs (AMD EPYC, Intel Xeon).", "r²SCAN relaxation, 128 runs (162 atoms): 105 to 1,453 s each on 16 vCPUs (AMD EPYC, Intel Xeon).", "HSE06 single point, 4 runs (162 atoms): 361 to 460 s each on 16 vCPUs (AMD EPYC)."]}